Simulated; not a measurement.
{"formula": "Mg3ZnCl8", "space_group": "R-3m", "property": "effective masses", "method": {"name": "r²SCAN+rVV10 without spin–orbit coupling or phonons, as the bare bands' conductivity masses, averaged over each edge's carriers at 300 K", "program": "The DFT code and BoltzTraP2 26.3.1", "known_error": "We have no test on bands as narrow as its holes', whose masses depend strongly on the functional, and whose real carriers often hop as small polarons, while in our tests the electrons' masses of 12 semiconductors were 8% off HSE06's."}, "notes": ["A carrier's mass is the harmonic mean over directions.", "The distance to the next band is the least at one k-point, among the states within 0.1 eV of the edge.", "Coordinates of k are in the reciprocal axes of the conventional cell.", "The remaining notes are on the crystal's structure and ground state.", "The gap of a halide in r²SCAN+rVV10 is typically 25 to 35% too narrow, by our tests."], "caution": "Some of these results are doubtful; see the notes after them.", "structure": {"cell": {"a": 7.2, "c": 17.504}, "sites": [["Mg", "9d", 0.5, 0, 0.5], ["Zn", "3b", 0, 0, 0.5], ["Cl", "6c", 0, 0, 0.2449], ["Cl", "18h", 0.1647, 0.8353, 0.5781]], "relaxed_in": "r²SCAN+rVV10", "starting_structure": "a calculated one from the Alexandria database"}, "values": {"electron_mass_mₑ": 0.52, "electron_masses_by_direction_mₑ": {"in the ab plane": 0.46, "along c": 0.69}, "electron_density_of_states_mass_mₑ": 0.51, "effective_density_of_conduction_states_at_300_K_per_cm3": 9.2e+18, "conduction_bottom_at": "Γ", "distance_to_the_next_conduction_band_eV": 1.61, "hole_mass_mₑ": 3.5, "hole_masses_by_direction_mₑ": {"in the ab plane": 3.8, "along c": 2.9}, "hole_density_of_states_mass_mₑ": 11, "effective_density_of_valence_states_at_300_K_per_cm3": 9e+20, "valence_top_at": "zone-boundary point k = (0, 0.5, 1)", "distance_to_the_next_valence_band_eV": 0.0}, "ground_state": {"method": "r²SCAN+rVV10", "program": "dft", "energy_above_hull_meV_per_atom": 7, "magnetic_order": "none"}, "notes_on_the_results": {"notes": ["HSE06 puts the valence top at Γ, so the holes' masses may differ from these.", "The remaining notes are on the crystal's structure and ground state.", "The crystal's relaxation began in space group C2/m with 12 atoms in the primitive cell, and ended within 0.03 Å of the higher symmetry of space group R-3m."]}, "run_times": {"this_property": ["r²SCAN+rVV10 single point with band energies, 6 runs (12 atoms, 48 k-points): from 7 s (bands at 259 k-points) to 12 s (bands at 320 k-points) on 16 vCPUs, summing to 61 s.", "r²SCAN+rVV10 single point with band energies (12 atoms, 48 k-points, bands at 1 k-point): 13 s on 4 vCPUs (Intel Xeon).", "BoltzTraP2, band interpolation and Boltzmann transport (12 atoms, 7 bands, 648 irreducible k-points): 23 s on 4 vCPUs (AMD EPYC).", "Together these used 19 vCPU-minutes."]}}